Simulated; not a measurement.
{"property": "binding energies and charge levels of a defect pair", "host": "α-Al₂O₃", "formula": "Al2O3", "space_group": "R-3c", "defect": "Y on a site of Al next to a vacancy of Al", "symbol": "Y_Al–v_Al", "method": "The defects' values and the gaps are calculated by DFT, and not measured. The main ones are the hybrid HSE06's, with PBE0's and r²SCAN's beside them where those were obtained. The program is the DFT code (and for some runs version 0.2.0), a plane-wave PAW code, at 420 eV, with one mean-value k-point in each supercell. In every functional the cell is held at r²SCAN's lattice, and the host's sites and the distances between them are r²SCAN's. At each charge r²SCAN relaxed many starts in the small cell (sites, bonds made or broken, spins and random moves), and the best of those in the main cell. HSE06 then relaxed the best few at the charges that might be stable, with further starts where a carrier might settle on one atom. PBE0, whose gap is wider, relaxed HSE06's lowest states again. Charged cells have Kumagai and Oba's correction (Phys. Rev. B 89, 195205), by our own code, with the static permittivity. Band edges are the perfect crystal's in the same functional, a hybrid's from a coarse mesh plus r²SCAN's change to a fine one, and they aren't shifted to the measured gap. As a check of the size, r²SCAN's lowest structures were relaxed again in the large cell. There is no spin–orbit coupling, dispersion term or vibrational energy. Each run's spin is collinear and fixed. Open shells with no net spin were tried only on dangling bonds in a covalent crystal, or where some moments had turned over by themselves. Holes on separate anions were mostly tried only with parallel spins, so their net spin is undecided.", "known_error": "Against 60 measured levels of pairs, most of them in Si and none a deep one in an oxide, this method's HSE06 missed by 0.09 eV on average and by at most 0.42, so close levels or spins may be in the wrong order, and 14 of the 60 came out metastable or at or beyond a band's edge. Against 18 measured binding energies HSE06 missed by 0.21 eV on average and by at most 0.74, nearly always binding too strongly. Other functionals' values weren't checked against measurements. Levels in wide-gap oxides and nitrides are probably less sure, since they move with the share of exact exchange. The large cell moved about 95% of r²SCAN's levels and bindings by 0.09 eV or less, though it tends to move a layered host's further. Searching 61 defects again, with three times the random moves, found a lower state in HSE06 for 5 of them, by 0.2 to 0.5 eV, and at 7 of 183 stable charges.", "definitions": "The two parts are nearest neighbours of their kinds of site, and an interstitial lies beside its partner or on an atom beside it. A binding energy is the separate parts' energy less the pair's, so it's positive where they attract. At a fixed charge the parts share it in the cheapest way that their counted states allow, which may leave a hole (h⁺) or an electron (e⁻) to the crystal. At a given Fermi level each has its own stable charge, and electrons come and go at that level. A neutral defect is the lowest of its neutral state and its charged ones with their carriers given to the crystal, at the band's edge or self-trapped. Each charge has the lowest sites, shape and spin that were found for it, so a level may join states on unlike sites. Levels are thermodynamic. Stable charges, structures and unlabelled values are HSE06's. A level at or just beyond an edge is of a localised state, and may lie inside the real gap, above all where HSE06's is too narrow. Another functional's values are for the same charges, from its own valence band, and may lie outside its own gap. They're left out where no such state was obtained in it, or its lowest isn't counted. A state isn't counted if a carrier has over 30% of its weight spread on the far half of the atoms, so shallow, hydrogen-like levels are missing, and such a donor or acceptor shows as charged across the gap. Nor is one in which the host breaks down at an extreme charge, by joining its anions with more holes than the parts bring or by further atoms leaving their sites, though most that have a milder charge's shape do count, as do most pairs with v_O at +2. Such states weren't searched in full. A state's energy is its cell's less the perfect cell's, with its electrons exchanged at the valence band's top and no reservoir for its atoms. Its nearest atoms are in Å from its middle. An atom's moment is the spin in its share of the cell, which can be a neighbour's dangling bond's. A small v is a vacancy.", "notes_with_values_in_HSE06_unless_they_name_another_method": ["Some of these results are doubtful; see the notes after them."], "band_gap_eV": {"HSE06": 8.11, "PBE0": 8.86, "r2SCAN": 7.14}, "binding_energies": {"at_fixed_charge": [{"reaction": "Y_Al(+1) + v_Al(+2) → Y_Al–v_Al(+3)", "doubt": "Undecided, since in HSE06 it would move by +0.4 eV with the rearranged states that aren't counted.", "binding_eV": {"HSE06": 0.54, "PBE0": 0.54}}, {"reaction": "Y_Al(0) + v_Al(+2) → Y_Al–v_Al(+2)", "binding_eV": {"HSE06": 0.87, "PBE0": 0.87}}, {"reaction": "Y_Al(0) + v_Al(+1) → Y_Al–v_Al(+1)", "doubt": "Undecided, since in HSE06 it would move by +1.2 eV with the rearranged states that aren't counted.", "binding_eV": {"HSE06": 0.85, "PBE0": 0.85}}, {"reaction": "Y_Al(0) + v_Al(0) → Y_Al–v_Al(0)", "binding_eV": {"HSE06": 0.94, "PBE0": 0.94, "r2SCAN": 0.57, "r2SCAN_in_the_large_cell": 0.59}}, {"reaction": "Y_Al(0) + v_Al(-1) → Y_Al–v_Al(-1)", "binding_eV": {"HSE06": 1.1, "PBE0": 1.1, "r2SCAN": 0.72, "r2SCAN_in_the_large_cell": 0.75}}, {"reaction": "Y_Al(0) + v_Al(-3) → Y_Al–v_Al(-3)", "binding_eV": {"HSE06": 0.7, "PBE0": 0.7, "r2SCAN": 0.69, "r2SCAN_in_the_large_cell": 0.62}}], "by_fermi_level_in_HSE06": [{"fermi_level": "the valence band's top", "reaction": "Y_Al(+1) + v_Al(+3) + e⁻ → Y_Al–v_Al(+3)", "doubt": "Undecided, since in HSE06 it would move by +0.4 eV with the rearranged states that aren't counted.", "binding_eV": {"HSE06": 0.52}}, {"fermi_level": "mid-gap", "reaction": "Y_Al(0) + v_Al(-3) → Y_Al–v_Al(-3)", "binding_eV": {"HSE06": 0.7}}, {"fermi_level": "the conduction band's bottom", "reaction": "Y_Al(0) + v_Al(-3) → Y_Al–v_Al(-3)", "binding_eV": {"HSE06": 0.7}}], "between_neutral_defects_in_HSE06": {"binding_eV": {"HSE06": 0.94}, "with_their_carriers_in_the_crystal": []}}, "stable_charges_in_HSE06": [3, 2, 1, 0, -1, -3], "charge_transition_levels": [{"transition": "(+3/+2)", "above_valence_band_eV": {"HSE06": 0.08, "PBE0": 0.46, "r2SCAN": -0.56, "r2SCAN_in_the_large_cell": -0.55}, "below_conduction_band_in_HSE06_eV": 8.02}, {"transition": "(+2/+1)", "above_valence_band_eV": {"HSE06": 0.73, "PBE0": 1.12}, "below_conduction_band_in_HSE06_eV": 7.37}, {"transition": "(+1/0)", "above_valence_band_eV": {"HSE06": 1.01, "PBE0": 1.39}, "below_conduction_band_in_HSE06_eV": 7.09}, {"transition": "(0/-1)", "above_valence_band_eV": {"HSE06": 1.36, "PBE0": 1.74, "r2SCAN": 0.64, "r2SCAN_in_the_large_cell": 0.63}, "below_conduction_band_in_HSE06_eV": 6.75}, {"transition": "(-1/-3)", "above_valence_band_eV": {"HSE06": 1.97, "PBE0": 2.35, "r2SCAN": 1.18, "r2SCAN_in_the_large_cell": 1.17}, "below_conduction_band_in_HSE06_eV": 6.14}], "levels_of_metastable_charges_between": [{"transition": "(-1/-2)", "above_valence_band_eV": {"HSE06": 1.99, "PBE0": 2.38, "r2SCAN": 0.98, "r2SCAN_in_the_large_cell": 1.02}, "below_conduction_band_in_HSE06_eV": 6.12}, {"transition": "(-2/-3)", "above_valence_band_eV": {"HSE06": 1.95, "PBE0": 2.33, "r2SCAN": 1.39, "r2SCAN_in_the_large_cell": 1.33}, "below_conduction_band_in_HSE06_eV": 6.15}], "parts_alone": {"Y_Al": {"stable_charges_in_HSE06": [1, 0], "charge_transition_levels": [{"transition": "(+1/0)", "above_valence_band_eV": {"HSE06": 0.41, "PBE0": 0.79, "r2SCAN": -0.07, "r2SCAN_in_the_large_cell": -0.07}, "below_conduction_band_in_HSE06_eV": 7.7}], "levels_at_or_just_beyond_an_edge_in_HSE06": [{"transition": "(0/-1)", "above_valence_band_eV": {"HSE06": 8.36, "PBE0": 8.76, "r2SCAN": 7.53, "r2SCAN_in_the_large_cell": 7.52}, "below_conduction_band_in_HSE06_eV": -0.26, "below_conduction_band_in_PBE0_eV": 0.1}]}, "v_Al": {"stable_charges_in_HSE06": [3, 2, 1, 0, -1, -2, -3], "charge_transition_levels": [{"transition": "(+3/+2)", "above_valence_band_eV": {"HSE06": 0.02, "PBE0": 0.39}, "below_conduction_band_in_HSE06_eV": 8.09}, {"transition": "(+2/+1)", "above_valence_band_eV": {"HSE06": 0.72, "PBE0": 1.1}, "below_conduction_band_in_HSE06_eV": 7.39}, {"transition": "(+1/0)", "above_valence_band_eV": {"HSE06": 1.1, "PBE0": 1.48, "r2SCAN": 0.3, "r2SCAN_in_the_large_cell": 0.31}, "below_conduction_band_in_HSE06_eV": 7.01}, {"transition": "(0/-1)", "above_valence_band_eV": {"HSE06": 1.52, "PBE0": 1.9, "r2SCAN": 0.79, "r2SCAN_in_the_large_cell": 0.79}, "below_conduction_band_in_HSE06_eV": 6.59}, {"transition": "(-1/-2)", "above_valence_band_eV": {"HSE06": 1.65, "PBE0": 2.03, "r2SCAN": 1.02, "r2SCAN_in_the_large_cell": 0.95}, "below_conduction_band_in_HSE06_eV": 6.46}, {"transition": "(-2/-3)", "above_valence_band_eV": {"HSE06": 1.89, "PBE0": 2.27, "r2SCAN": 1.31, "r2SCAN_in_the_large_cell": 1.26}, "below_conduction_band_in_HSE06_eV": 6.21}]}}, "states": [{"method": "HSE06", "charge": 3, "stable_for_fermi_levels_eV": [0.0, 0.08], "net_spin_μB": 4, "structure": "One Y lies 0.44 Å from a 6-fold site of Al, with 9 O at 2.10 to 3.06 Å. A 6-fold site of Al is empty, 2.60 Å from the Y. Of the host's other atoms, these have drawn together: O–O from 2.53 to 1.45 Å. Its largest moments, in μB, are 0.80 on O, 0.80 on O, 0.79 on O, 0.76 on O and 0.13 on O.", "energy_eV": {"HSE06": -2763.684}, "of_which_Kumagai_Oba_correction_eV": 1.507, "nearest_atoms": ["Y 0.07 1.24 -0.40", "O 0.73 -0.78 -0.98", "O 0.80 -2.22 -0.91", "O -0.92 0.32 1.38", "O -1.10 -2.77 1.24", "O 0.95 3.06 -0.94", "O -1.92 1.61 -0.96", "O 1.86 -1.34 1.30", "O 1.45 1.52 1.31", "O -1.72 -1.27 -1.18", "O -0.84 2.71 1.26"], "next_state_found": {"method": "HSE06", "higher_by_eV": {"HSE06": 0.0}, "net_spin_μB": 2, "structure": "One Y lies 0.44 Å from a 6-fold site of Al, with 9 O at 2.10 to 3.06 Å. A 6-fold site of Al is empty, 2.60 Å from the Y. Of the host's other atoms, these have drawn together: O–O from 2.53 to 1.45 Å. Its largest moments, in μB, are 0.80 on O, 0.79 on O, -0.78 on O, 0.76 on O and -0.13 on O. With opposed moments it may be a broken-symmetry stand-in, in which case the true spin state and the gaps to other spins may differ."}}, {"method": "HSE06", "charge": 2, "stable_for_fermi_levels_eV": [0.08, 0.73], "net_spin_μB": 1, "structure": "One Y lies 0.45 Å from a 6-fold site of Al, with 10 O at 2.09 to 3.05 Å. A 6-fold site of Al is empty, 2.56 Å from the Y. Of the host's other atoms, these have drawn together: O–O from 2.53 to 1.44 Å. Of the host's other atoms, these have drawn apart: Al–O from 1.86 to 2.46 Å. Its largest moments, in μB, are 0.79 on O, -0.78 on O, 0.77 on O and 0.15 on O. With opposed moments it may be a broken-symmetry stand-in, in which case the true spin state and the gaps to other spins may differ.", "energy_eV": {"HSE06": -2763.603}, "of_which_Kumagai_Oba_correction_eV": 0.675, "nearest_atoms": ["Y 0.04 1.21 -0.40", "O 0.95 -0.66 -0.94", "O 0.90 -2.11 -0.91", "O -1.06 -2.75 1.25", "O -0.89 0.37 1.41", "O -1.92 1.66 -0.97", "O -1.52 -1.14 -1.08", "O 0.97 3.05 -0.95", "O 1.92 -1.33 1.31", "O 1.48 1.53 1.31", "O -0.82 2.73 1.27"], "next_state_found": {"method": "HSE06", "higher_by_eV": {"HSE06": 0.0}, "net_spin_μB": 3, "structure": "One Y lies 0.45 Å from a 6-fold site of Al, with 10 O at 2.09 to 3.05 Å. A 6-fold site of Al is empty, 2.56 Å from the Y. Of the host's other atoms, these have drawn together: O–O from 2.53 to 1.44 Å. Of the host's other atoms, these have drawn apart: Al–O from 1.86 to 2.46 Å. Its largest moments, in μB, are 0.79 on O, 0.78 on O, 0.77 on O and 0.15 on O."}}, {"method": "HSE06", "charge": 1, "stable_for_fermi_levels_eV": [0.73, 1.01], "net_spin_μB": 2, "structure": "One Al lies between the sites, with 6 O at 1.85 to 1.97 Å. One Y lies 0.43 Å from a 6-fold site of Al, with 7 O at 2.09 to 2.82 Å. A 6-fold site of Al is empty, 1.81 Å from the Al and 5.09 Å from the Y. A 6-fold site of Al is empty, 2.04 Å from the Al and 2.45 Å from the Y. The two empty sites are 3.85 Å apart. Those two atoms are 3.60 Å apart. Of the host's other atoms, these have drawn together: O–O from 2.53 to 1.44 Å. Of the host's other atoms, these have drawn apart: Al–O from 1.86 to 2.45 Å. Its largest moments, in μB, are 0.81 on O and 0.78 on O.", "energy_eV": {"HSE06": -2762.871}, "of_which_Kumagai_Oba_correction_eV": 0.119, "nearest_atoms": ["Al 0.00 -0.60 0.74", "Y 0.01 1.77 -1.97", "O 0.99 -0.02 -2.68", "O -0.74 0.82 -0.19", "O -1.66 -0.53 1.69", "O 0.95 -1.46 -2.67", "O 0.95 0.78 1.66", "O 0.74 -2.08 1.66", "O -0.90 -1.94 -0.33", "O 1.69 -0.71 -0.28", "O -0.75 0.68 4.01", "O -1.48 -0.49 -2.78", "O -1.89 2.30 -2.68", "O -0.75 -1.95 4.02", "O 1.59 -0.55 4.04", "O 0.99 3.62 -2.65", "O 1.53 2.18 -0.40", "O -0.78 3.42 -0.41", "Al -2.23 -1.80 -1.78"], "next_state_found": {"method": "HSE06", "higher_by_eV": {"HSE06": 0.02}, "net_spin_μB": 0, "structure": "One Y lies 0.46 Å from a 6-fold site of Al, with 7 O at 2.07 to 2.82 Å. A 6-fold site of Al is empty, 2.41 Å from the Y. Of the host's other atoms, these have drawn together: O–O from 2.53 to 1.44 Å. Of the host's other atoms, these have drawn apart: Al–O from 1.86 to 2.44 Å. Its largest moments, in μB, are 0.79 on O and -0.79 on O. With opposed moments it may be a broken-symmetry stand-in, in which case the true spin state and the gaps to other spins may differ."}}, {"method": "HSE06", "charge": 0, "stable_for_fermi_levels_eV": [1.01, 1.36], "net_spin_μB": 1, "structure": "One Al lies between the sites, with 6 O at 1.86 to 1.97 Å. One Y lies 0.44 Å from a 6-fold site of Al, with 7 O at 2.09 to 2.83 Å. A 6-fold site of Al is empty, 1.81 Å from the Al and 5.10 Å from the Y. A 6-fold site of Al is empty, 2.04 Å from the Al and 2.45 Å from the Y. The two empty sites are 3.85 Å apart. Those two atoms are 3.60 Å apart. Of the host's other atoms, these have drawn together: O–O from 2.53 to 1.44 Å. Of the host's other atoms, these have drawn apart: Al–O from 1.86 to 2.45 Å. Its largest moments, in μB, are 0.81 on O.", "energy_eV": {"HSE06": -2761.857}, "of_which_Kumagai_Oba_correction_eV": 0, "nearest_atoms": ["Al 0.00 -0.60 0.73", "Y 0.01 1.77 -1.98", "O 0.99 -0.02 -2.68", "O -0.75 0.81 -0.21", "O -1.67 -0.53 1.68", "O 0.95 -1.47 -2.66", "O 0.72 -2.10 1.63", "O 0.93 0.78 1.64", "O -0.91 -1.94 -0.34", "O 1.69 -0.70 -0.28", "O -1.48 -0.49 -2.78", "O -1.89 2.30 -2.68", "O 1.51 -0.60 4.00", "O -0.78 0.71 4.01", "O -0.78 -1.98 4.01", "O 0.99 3.63 -2.65", "O 1.53 2.18 -0.41", "O -0.78 3.42 -0.41", "Al 0.04 -0.52 5.08", "Al -2.23 -1.80 -1.78"], "next_state_found": {"method": "HSE06", "higher_by_eV": {"HSE06": 0.24}, "net_spin_μB": 1, "structure": "One Y lies 0.49 Å from a 6-fold site of Al, with 7 O at 2.05 to 2.79 Å. A 6-fold site of Al is empty, 2.37 Å from the Y. Of the host's other atoms, these have drawn together: O–O from 2.53 to 1.45 Å. Its largest moments, in μB, are 0.80 on O."}}, {"method": "HSE06", "charge": -1, "stable_for_fermi_levels_eV": [1.36, 1.97], "net_spin_μB": 0, "structure": "One Al lies between the sites, with 6 O at 1.86 to 1.98 Å. One Y lies 0.44 Å from a 6-fold site of Al, with 7 O at 2.09 to 2.83 Å. A 6-fold site of Al is empty, 1.81 Å from the Al and 5.11 Å from the Y. A 6-fold site of Al is empty, 2.03 Å from the Al and 2.45 Å from the Y. The two empty sites are 3.85 Å apart. Those two atoms are 3.61 Å apart. Of the host's other atoms, these have drawn together: O–O from 2.53 to 1.44 Å. Of the host's other atoms, these have drawn apart: Al–O from 1.86 to 2.45 Å.", "energy_eV": {"HSE06": -2760.5}, "of_which_Kumagai_Oba_correction_eV": 0.151, "nearest_atoms": ["Al 0.00 -0.60 0.73", "Y 0.02 1.77 -1.98", "O 0.99 -0.02 -2.68", "O -0.75 0.82 -0.21", "O 0.73 -2.08 1.62", "O 0.95 -1.47 -2.66", "O -0.91 -1.94 -0.34", "O 0.94 0.79 1.64", "O -1.68 -0.50 1.65", "O 1.69 -0.70 -0.29", "O -1.48 -0.49 -2.78", "O -1.89 2.30 -2.68", "O -0.77 0.75 3.99", "O -0.78 -1.93 3.99", "O 1.54 -0.59 3.99", "O 0.99 3.63 -2.65", "O 1.53 2.18 -0.41", "O -0.78 3.42 -0.41", "Al -0.01 -0.59 4.97", "Al -2.23 -1.81 -1.78"], "next_state_found": {"method": "HSE06", "higher_by_eV": {"HSE06": 0.38}, "net_spin_μB": 2, "structure": "One Al lies between the sites, with 6 O at 1.85 to 1.97 Å. One Y lies 0.36 Å from a 6-fold site of Al, with 7 O at 2.00 to 2.89 Å. A 6-fold site of Al is empty, 1.82 Å from the Al and 5.10 Å from the Y. A 6-fold site of Al is empty, 2.02 Å from the Al and 2.50 Å from the Y. The two empty sites are 3.85 Å apart. Those two atoms are 3.61 Å apart. Its largest moments, in μB, are 0.81 on O and 0.72 on O."}}, {"method": "HSE06", "charge": -2, "stable_for_fermi_levels_eV": null, "net_spin_μB": 1, "structure": "One Al lies between the sites, with 6 O at 1.85 to 1.98 Å. One Y lies 0.36 Å from a 6-fold site of Al, with 7 O at 2.00 to 2.89 Å. A 6-fold site of Al is empty, 1.83 Å from the Al and 5.11 Å from the Y. A 6-fold site of Al is empty, 2.02 Å from the Al and 2.51 Å from the Y. The two empty sites are 3.85 Å apart. Those two atoms are 3.61 Å apart. Its largest moments, in μB, are 0.72 on O.", "energy_eV": {"HSE06": -2758.515}, "of_which_Kumagai_Oba_correction_eV": 0.617}, {"method": "HSE06", "charge": -3, "stable_for_fermi_levels_eV": [1.97, 8.11], "net_spin_μB": 0, "structure": "One Al lies between the sites, with 6 O at 1.85 to 1.96 Å. One Y lies 0.35 Å from a 6-fold site of Al, with 7 O at 1.98 to 2.85 Å. A 6-fold site of Al is empty, 1.82 Å from the Al and 5.10 Å from the Y. A 6-fold site of Al is empty, 2.03 Å from the Al and 2.51 Å from the Y. The two empty sites are 3.85 Å apart. Those two atoms are 3.61 Å apart.", "energy_eV": {"HSE06": -2756.564}, "of_which_Kumagai_Oba_correction_eV": 1.353, "nearest_atoms": ["Al 0.00 -0.62 0.72", "Y -0.02 1.82 -1.94", "O -0.75 0.81 -0.18", "O 0.74 -2.10 1.60", "O 0.95 0.77 1.63", "O -1.68 -0.52 1.65", "O -0.92 -1.96 -0.33", "O 1.65 -0.71 -0.33", "O 1.04 0.39 -2.80", "O -1.48 -0.50 -2.72", "O -1.92 2.29 -2.69", "O 1.56 -0.61 3.97", "O -0.77 -1.94 3.98", "O -0.75 0.74 3.99", "O 0.76 -2.03 -2.77", "O 1.03 3.63 -2.67", "O 1.55 2.20 -0.39", "O -0.79 3.44 -0.38", "Al 0.01 -0.61 4.98", "Al 0.06 -0.69 -3.84", "Al -2.21 -1.84 -1.78"]}], "search": {"charges_tried": [-5, -4, -3, -2, -1, 0, 1, 2, 3], "r2SCAN_relaxations_in_the_small_cell": 589, "r2SCAN_relaxations_in_the_main_cell": 70, "HSE06_relaxations": 61}, "host_crystal": {"lattice": "relaxed in r²SCAN", "primitive_cell_Å": ["-4.7587 0.0000 0.0000", "2.3794 -4.1212 0.0000", "-2.3794 1.3737 4.3315"], "atoms_Å": ["Al -4.7587 0.0000 1.9243", "Al 0.0000 -2.7474 2.4072", "Al -2.3794 -1.3737 0.2415", "Al -2.3794 -1.3737 4.0901", "O -3.3008 0.0000 3.2487", "O -1.4579 -2.7474 1.0829", "O -3.1083 -2.8586 3.2487", "O -1.6504 0.1112 1.0829", "O -0.7289 -1.2626 3.2487", "O -4.0298 -1.4849 1.0829"], "static_permittivity_in_r2SCAN_xx_yy_zz": [9.3, 9.3, 11.3], "supercells": {"small": {"atoms": 80, "nearest_image_Å": 9.5}, "main": {"atoms": 190, "nearest_image_Å": 12.7, "matrix": [[-2, -3, -1], [0, 2, -1], [3, 0, -1]], "k_point": [0.23, -0.23, -0.25]}, "large": {"atoms": 380, "nearest_image_Å": 16.1}}}, "notes_on_the_results": {"notes_with_values_in_HSE06_unless_they_name_another_method": ["Y_Al–v_Al(+3) has another spin within 0.1 eV, so its spin is undecided.", "Y_Al–v_Al(+3) has more bonds between the host's anions than at -3, so its further holes may be held by the rearranged host as much as by the defect.", "Y_Al–v_Al(+2) is metastable: in r²SCAN the same atoms are 0.63 eV lower as another defect, which isn't counted and wasn't itself searched. There: One O lies 0.54 Å from a 6-fold site of Al, with 2 O at 1.46 to 1.48 Å and 1 Y at 2.49 Å. One Y lies 0.52 Å from a 6-fold site of Al, with 10 O at 2.07 to 3.02 Å. A 4-fold site of O is empty, 2.09 Å from the O and 1.38 Å from the Y. Those two atoms are 2.49 Å apart. Its largest moments, in μB, are 0.65 on O and 0.12 on O.", "Y_Al–v_Al(+2) has another spin within 0.1 eV, so its spin is undecided.", "Y_Al–v_Al(+2) has more bonds between the host's anions than at -3, so its further holes may be held by the rearranged host as much as by the defect.", "Y_Al–v_Al(+1) is metastable: in r²SCAN the same atoms are 1.00 eV lower as another defect, which isn't counted and wasn't itself searched. There: One O lies 0.74 Å from a 6-fold site of Al, with 2 O at 1.38 to 1.55 Å and 1 Y at 2.63 Å. One Al lies between the sites, with 6 O at 1.77 to 2.07 Å. One Y lies 0.75 Å from a 6-fold site of Al, with 10 O at 2.12 to 2.90 Å. A 6-fold site of Al is empty, 3.04 Å from the O, 1.55 Å from the Al and 2.46 Å from the Y. A 4-fold site of O is empty, 1.67 Å from the O, 3.24 Å from the Al and 1.13 Å from the Y. The two empty sites are 1.97 Å apart.", "Y_Al–v_Al(+1) has another spin within 0.1 eV, so its spin is undecided.", "Y_Al–v_Al(+1) has more bonds between the host's anions than at -3, so its further holes may be held by the rearranged host as much as by the defect.", "In r²SCAN, at some Fermi levels, the atoms of Y_Al–v_Al are lower as another defect of charge +1, which isn't counted. There: One O lies 0.74 Å from a 6-fold site of Al, with 2 O at 1.38 to 1.55 Å and 1 Y at 2.63 Å. One Al lies between the sites, with 6 O at 1.77 to 2.07 Å. One Y lies 0.75 Å from a 6-fold site of Al, with 10 O at 2.12 to 2.90 Å. A 6-fold site of Al is empty, 3.04 Å from the O, 1.55 Å from the Al and 2.46 Å from the Y. A 4-fold site of O is empty, 1.67 Å from the O, 3.24 Å from the Al and 1.13 Å from the Y. The two empty sites are 1.97 Å apart.", "Y_Al–v_Al(+1) has a state in which atoms of the host have joined or left their sites to take the further holes, which isn't counted. It would lie under the less positive charges for a Fermi level below 1.81 eV. The state that is given lies 1.24 eV above it.", "Y_Al–v_Al(+3) has a state in which atoms of the host have joined or left their sites to take the further holes, which isn't counted. It would lie under the less positive charges for a Fermi level below 0.50 eV. The state that is given lies 0.42 eV above it.", "v_Al(+3) is metastable: in r²SCAN the same atoms are 0.75 eV lower as another defect, which isn't counted and wasn't itself searched. There: One O lies 0.86 Å from a 6-fold site of Al, with 2 O at 1.38 to 1.45 Å. A 4-fold site of O is empty, 1.73 Å from the O. Its largest moments, in μB, are 0.49 on O, 0.44 on O, 0.20 on O and 0.14 on O.", "v_Al(+3) has another spin within 0.1 eV, so its spin is undecided.", "v_Al(+3) has more bonds between the host's anions than at -3, so its further holes may be held by the rearranged host as much as by the defect.", "v_Al(+2) is metastable: in r²SCAN the same atoms are 0.35 eV lower as another defect, which isn't counted and wasn't itself searched. There: One O lies 0.87 Å from a 6-fold site of Al, with 2 O at 1.38 to 1.45 Å. A 4-fold site of O is empty, 1.74 Å from the O. Its largest moments, in μB, are 0.41 on O, 0.17 on O and 0.13 on O.", "v_Al(+2) has more bonds between the host's anions than at -3, so its further holes may be held by the rearranged host as much as by the defect.", "v_Al(+1) has more bonds between the host's anions than at -3, so its further holes may be held by the rearranged host as much as by the defect.", "v_Al(0) has another spin within 0.1 eV, so its spin is undecided.", "In r²SCAN, at some Fermi levels, the atoms of v_Al are lower as another defect of charge +2, which isn't counted. There: One O lies 0.87 Å from a 6-fold site of Al, with 2 O at 1.38 to 1.45 Å. A 4-fold site of O is empty, 1.74 Å from the O. Its largest moments, in μB, are 0.41 on O, 0.17 on O and 0.13 on O."]}, "run_times": ["search of many r²SCAN relaxations, four at a time, in the small cell, 13 runs (79 to 80 atoms): 491 to 1,505 s each on 16 vCPUs (AMD EPYC, Intel Xeon).", "r²SCAN relaxation, in the main cell, 71 runs: 32 to 1,323 s each on 8 vCPUs (AMD EPYC, Intel Xeon).", "HSE06 band edges, in the primitive cell (10 atoms): 9 s on 32 vCPUs (AMD EPYC).", "r²SCAN band edges, in the primitive cell, 2 runs (10 atoms): 8 to 29 s each on 32 vCPUs (AMD EPYC).", "HSE06 relaxation, in the main cell, 62 runs: 5 to 142 s each on one H100.", "r²SCAN relaxation, in the large cell: 32 s on 32 vCPUs (AMD EPYC).", "r²SCAN relaxation, in the large cell, 7 runs: 5 to 11 s each on one H100.", "PBE0 relaxation, in the main cell, 8 runs: 5 to 10 s each on one H100.", "PBE0 band edges, in the primitive cell (10 atoms): 10 s on 32 vCPUs (AMD EPYC)."]}